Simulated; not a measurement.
{"formula": "LaCoNiGe2", "space_group": "I-4m2", "property": "plasma frequency and Fermi velocity", "method": {"name": "r²SCAN", "program": "The DFT code and BoltzTraP2 26.3.1", "known_error": "In our tests on 28 metals, its plasma frequencies missed the measured ones by 13% in the median and were mostly too high, most of all in the magnets Fe and FeSn, at 1.7 and 2.6 times the measured."}, "notes": ["BoltzTraP2 interpolated the bands from 210 irreducible k-points. The sums over the Fermi surface are at 300 K, without spin–orbit coupling. The plasma frequency is Drude's, unscreened. All electrons are taken to have one mean free path λ, which isn't calculated. Correlations that make electrons heavier are left out.", "These are the figures of the magnetic order that is given, and can change much with that order.", "The remaining notes are on the crystal's structure and ground state.", "r²SCAN puts the magnetic metals Cr, Fe and Co too low in energy beside many of their compounds, so one that has been made can seem unstable, most of all where that element is among its competing phases.", "r²SCAN can give a metal moments that are too large, or that the real one lacks, and can choose the wrong order."], "structure": {"cell": {"a": 4.168, "c": 10.008}, "sites": [["La", "2a", 0, 0, 0], ["Co", "2c", 0, 0.5, 0.25], ["Ni", "2d", 0, 0.5, 0.75], ["Ge", "4e", 0, 0, 0.3645]], "relaxed_in": "r²SCAN", "starting_structure": "a calculated one from the Alexandria database"}, "values": {"plasma_frequency_eV": 4.44, "rms_fermi_velocity_1e5_m_per_s": 5.46, "resistivity_times_mean_free_path_1e-16_ohm_m2": 14.5, "lowest_plasma_frequency_eV": 4.06, "highest_plasma_frequency_eV": 5.12, "resistivity_times_mean_free_path_along_best_axis_1e-16_ohm_m2": 11.2, "resistivity_times_mean_free_path_along_worst_axis_1e-16_ohm_m2": 17.0, "spin_polarisation_of_current_percent": 39}, "ground_state": {"method": "r²SCAN", "program": "dft", "energy_above_hull_meV_per_atom": 6, "magnetic_order": "ferromagnetic"}, "notes_on_the_results": {"notes": ["The plasma frequency is 4.06 eV in the ab plane and 5.12 along c, with a root mean square of 4.44.", "The resistivity times λ is 17.0 × 10⁻¹⁶ Ω m² in the ab plane and 11.2 along c, with a harmonic mean of 14.5.", "The mean plasma frequency is 3.70 eV for the majority spin and 2.46 eV for the minority spin, which add in squares. In these sums the two spins have 0.22 and 0.23 states per eV and atom, with root-mean-square velocities of 6.51 and 4.23 × 10⁵ m/s. With one relaxation time, the current's spin polarisation is 39%, in favour of the majority spin."]}, "run_times": {"this_property": ["r²SCAN single point with band energies (5 atoms, 1,152 k-points, bands at 89 k-points, spin-polarised): 37 s on 4 vCPUs (AMD EPYC).", "r²SCAN single point with band energies, 2 runs (5 atoms, 1,152 k-points, spin-polarised): 16 s (bands at 210 k-points) and 20 s (bands at 320 k-points) on 16 vCPUs (AMD EPYC).", "BoltzTraP2, band interpolation and Boltzmann transport, 2 runs (5 atoms, 7 bands): 7 s (89 irreducible k-points) and 7 s (210 irreducible k-points) on 4 vCPUs (AMD EPYC).", "Together these used 13 vCPU-minutes."]}}